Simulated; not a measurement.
{"formula": "NaLi2YBi2", "space_group": "P-3m1", "property": "Bader charges", "method": {"name": "r²SCAN, with Bader's analysis of the density", "program": "our DFT code", "known_error": "In our tests on over 100 crystals, our DFT code's and VASP's mean charges of an element differed by 0.01 e in the median, and by about 0.3 e at most, in perchlorates, where our DFT code's match a calculation with all the electrons."}, "notes": ["A Bader charge is not an oxidation state: in a salt it's usually smaller, and in an alloy it also counts how the atoms share the space.", "Our own script averages the atoms' charges, and gives any maximum of the density on a bond between two like atoms of a non-metal or metalloid to those atoms.", "The values leave out spin–orbit coupling.", "The remaining notes are on the crystal's structure and ground state.", "Without spin–orbit coupling, the gap in r²SCAN of a compound of Pb, Bi or Po can be far wider than the real one, as it is in PbTe and Bi₂Te₃.", "With spin–orbit coupling a gap in r²SCAN is usually too narrow, so it needn't be nearer the real one than the gap without."], "values": {"mean_charges_e": {"Na": 0.79, "Li": 0.86, "Y": 1.72, "Bi": -2.11}, "mean_basin_volumes_Å3": {"Na": 9.7, "Li": 4.0, "Y": 18.6, "Bi": 54.5}}, "structure": {"cell": {"a": 4.717, "c": 7.534}, "sites": [["Na", "1a", 0, 0, 0], ["Li", "2d", "1/3", "2/3", 0.1667], ["Y", "1b", 0, 0, 0.5], ["Bi", "2d", "1/3", "2/3", 0.7387]], "relaxed_in": "r²SCAN", "starting_structure": "a calculated one, made by putting other elements into a structure from the Materials Project or the Crystallography Open Database and relaxing it with the learned potential PET-OMat"}, "ground_state": {"method": "r²SCAN", "program": "our DFT code", "energy_above_hull_meV_per_atom": 0, "magnetic_order": "none"}, "notes_on_the_results": {"notes": ["The remaining notes are on the crystal's structure and ground state.", "Spin–orbit coupling takes the ground state's density of states at the Fermi level from 0.00 to 0.07 per eV per atom."]}, "run_times": {"this_property": ["Our DFT code, r²SCAN single point with Bader charges (6 atoms, 320 k-points): 11 s on 4 vCPUs (Intel Xeon)."]}}